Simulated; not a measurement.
{"material": "amorphous Ni₆₄Al₂₀P₁₆", "nominal_atomic_percent": {"Al": 20.0, "Ni": 64.0, "P": 16.0}, "how_its_cells_were_made": "The learned potential PET-MAD-S 1.6 cooled 6 melts of about 100 atoms (starting temperature 1600 to 1900 K) at 18 to 21 K/ps, with its pressure corrected to DFT's, to 45% of their starting temperature, and then to 300 K in a few ps. VASP, in r²SCAN at one k-point, without spin, then relaxed each glass's atoms and volume at 0 K. So fast a quench leaves more disorder than a real glass has, and the composition may really crystallise or unmix.", "cell": "Number 6 of 6. One cell's values scatter about the glass's.", "atoms_in_the_cell": {"Al": 20, "Ni": 64, "P": 16}, "structure": {"method": "A learned potential's quench, relaxed in r²SCAN by VASP.", "cubic_cell_side_angstrom": 10.461, "positions_angstrom": {"Al": [[2.14, 4.95, 8.29], [0.11, 0.82, 0.95], [9.4, 1.18, 4.06], [7.12, 8.63, 9.8], [6.26, 8.32, 1.98], [1.62, 1.56, 7.06], [4.52, 7.47, 6.42], [6.21, 3.25, 6.52], [2.16, 0.71, 9.77], [6.83, 1.98, 10.38], [4.29, 3.6, 4.65], [10.45, 5.59, 6.81], [8.23, 2.24, 8.11], [8.05, 4.86, 9.56], [0.16, 3.39, 4.99], [3.72, 2.86, 8.38], [1.2, 4.41, 0.86], [3.57, 7.65, 2.24], [3.0, 8.72, 9.21], [6.67, 1.93, 3.86]], "Ni": [[2.24, 9.45, 1.11], [8.09, 4.71, 7.26], [4.1, 5.98, 4.52], [9.79, 8.28, 6.74], [6.34, 6.11, 5.79], [9.62, 0.73, 6.62], [8.9, 5.45, 4.98], [7.08, 6.58, 0.39], [6.49, 6.55, 8.21], [10.39, 3.24, 7.48], [1.19, 7.19, 8.33], [7.67, 7.53, 4.12], [4.86, 7.84, 0.1], [6.07, 0.43, 1.87], [4.48, 2.23, 0.13], [3.86, 6.58, 8.55], [5.76, 1.59, 8.2], [3.66, 0.28, 8.11], [5.3, 10.36, 10.01], [5.24, 8.33, 4.15], [7.6, 5.54, 2.52], [4.05, 1.88, 6.29], [0.82, 7.35, 1.99], [6.53, 4.28, 4.38], [7.39, 10.26, 8.16], [8.45, 2.86, 5.76], [3.52, 9.96, 3.17], [3.56, 4.52, 10.22], [2.71, 5.42, 2.39], [2.27, 2.06, 1.29], [6.19, 3.35, 1.94], [2.13, 3.18, 3.52], [1.17, 0.79, 3.23], [8.51, 0.26, 10.25], [0.0, 2.76, 2.26], [7.24, 0.77, 5.94], [9.47, 5.59, 1.0], [0.31, 5.04, 3.14], [8.29, 1.59, 1.89], [5.02, 5.72, 1.62], [0.38, 9.12, 10.01], [6.92, 8.67, 6.22], [9.01, 7.23, 8.91], [4.43, 4.81, 6.86], [10.4, 1.13, 8.94], [0.5, 7.0, 4.74], [1.48, 2.98, 9.45], [2.4, 6.27, 6.34], [10.41, 5.04, 9.19], [2.76, 8.04, 4.55], [4.32, 1.9, 2.84], [0.59, 9.72, 5.11], [1.2, 9.83, 7.78], [5.13, 0.29, 4.7], [7.29, 9.95, 3.74], [5.95, 3.93, 8.87], [9.64, 9.01, 3.26], [2.25, 3.75, 6.15], [9.49, 2.97, 10.23], [2.46, 6.8, 0.19], [5.27, 8.76, 8.21], [8.61, 3.46, 3.53], [8.97, 8.04, 0.98], [2.95, 10.11, 5.89]], "P": [[9.44, 9.64, 8.45], [5.94, 6.3, 3.59], [8.16, 9.88, 1.76], [2.96, 1.35, 4.47], [1.44, 9.08, 3.16], [2.0, 5.25, 4.47], [8.33, 3.75, 1.42], [5.34, 5.76, 9.88], [1.65, 8.27, 6.42], [8.75, 9.58, 5.31], [5.39, 10.37, 6.8], [8.15, 6.83, 6.71], [3.96, 0.31, 1.17], [3.95, 3.72, 1.76], [0.3, 6.93, 10.32], [9.39, 6.73, 3.04]]}}, "density": {"method": "The volume that VASP's r²SCAN gave after the learned potential's quench.", "known_error": "Against 31 measured amorphous metals it was 3% high on average, and its root-mean-square error in a change was 9%.", "g_per_cm3": 6.95}, "resistivity": {"method": "Calculated by the Kubo–Greenwood formula, in r²SCAN without spin, by our plane-wave PAW DFT code, at 500 eV on a shifted 3×3×3 mesh. The formula's delta function is broadened to a half-width of 0.1 eV at 1/e of its height. The conductivity is averaged over the axes. The structure is VASP's relaxed one, with no thermal motion, so the temperature enters only by the Fermi function. Spin–orbit coupling, localisation beyond the cell, and a real sample's impurities, voids and surfaces are left out.", "known_error": "It narrowly missed our bar on 93 measured amorphous metals with under 40% of Mn, Fe and Co. It was about 10% low on average, and the root-mean-square error of the logarithm was 26% (32% among films), against 53% for one constant. By a split made afterwards, the 71 that are based on transition metals give 21% against 28%, with 83% of clearly different pairs in the right order, where our bar is 85%. All ten that measure over 300 µΩ cm came out at 0.4 to 0.7 of that. Only one of the 93 held nitrogen, and none was a boride or phosphide of an early transition metal.", "at_300_k_microohm_cm": 152.0, "at_other_broadenings_microohm_cm": {"0.05 eV": 167.0, "0.2 eV": 150.0, "0.4 eV": 162.0}, "notes_on_the_results": {"cautions": ["Among the checked alloys that were calculated at 100 to 200 µΩ cm, one constant did as well as this method (22%), so a small difference from another such alloy may not be real."]}}, "density_of_states": {"method": "Our sums over the same levels, in r²SCAN without spin, by our plane-wave PAW DFT code, each broadened by exp(−x²/s²) with s = 0.15 eV, and counting both spins.", "known_error": "It wasn't checked against measurements. A measured Sommerfeld coefficient is larger than the bare one, by the electrons' coupling to vibrations and spins.", "at_the_fermi_level_per_ev_and_atom": 0.47}, "run_times": ["r²SCAN ground state and Kubo–Greenwood sums in our DFT code (100 atoms): 156 s on 16 vCPUs (AMD EPYC)."]}